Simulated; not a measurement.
{"formula": "Gd2O3", "space_group": "C2/m", "property": "thermal expansion", "method": {"name": "the quasi-harmonic approximation to first order (Grüneisen's relation), by finite displacements in r²SCAN", "program": "The DFT code for the forces and stresses, with our own scripts for the phonons and their sums", "known_error": "In our test of r²SCAN on 31 insulators without moments, mostly simple and all bonded in three dimensions, the mean coefficient near 300 K was typically 9% from the measured one, and nine in ten were within 20%, while the seven whose axes were compared, all uniaxial, were typically 1 × 10⁻⁶/K off along an axis and 4 at worst, which a crystal that expands more may exceed."}, "notes": ["The phonons are frozen waves at 2 special wavevectors, in supercells of up to 60 atoms, with the crystal pulled and pushed by up to 0.8%.", "The modes and the stiffness are kept as at 0 K, so above 300 K a real crystal's coefficient usually rises further than these do.", "The full quasi-harmonic approximation, which lets the crystal soften as it swells and here, as a simplification, takes each frequency as a straight line in the strain, tends to overshoot in insulators.", "The middle third of the modes may mix unlike ones, so its mean frequency may be that of none of them.", "The listed modes are at the volume of 0 K, and their Grüneisen parameters are for pressure from all sides. A single mode's is less sure than a group's, above all at a low frequency.", "Left out are defects, melting and other changes of phase, and any anharmonicity beyond the modes' shift with strain.", "The spins are held in their order of 0 K at every temperature, so the change of volume as that order is lost, as in Invar, is left out too, as is their heat capacity.", "Heat's excitation of an ion's low-lying d or f levels isn't calculated, so where such levels are unequally filled the axes can be far off.", "A mean coefficient is over the directions, and at one temperature unless a range is named. The bulk moduli are Reuss's bound. Those at 0 and 300 K are the static lattice's at those temperatures' volumes, so they have only the softening that comes from swelling. The modes are grouped by frequency, and their Grüneisen parameters are weighted by heat capacity. Those, the thermal pressures and any compliances are at the volume of 0 K with zero-point motion, and the mean coefficient is the thermal pressure over three times the modulus there.", "Wavevectors q are in the reciprocal axes of the conventional cell.", "The remaining notes are on the crystal's structure and ground state.", "A real form can lie above another if it is made at high pressure or temperature. DFT can also misrank two forms, as r²SCAN puts rutile above anatase, and hcp Co above bcc.", "The gap in r²SCAN is typically 20 to 30% too narrow, by our tests.", "r²SCAN can choose the wrong magnetic order, or give one to a crystal that really has none."], "caution": "Some of these results are doubtful; see the notes after them.", "structure": {"cell": {"a": 14.123, "b": 3.563, "c": 8.756, "beta": 100.09}, "sites": [["Gd", "4i", 0.1349, 0, 0.4883], ["Gd", "4i", 0.1905, 0, 0.1377], ["Gd", "4i", 0.4669, 0, 0.1871], ["O", "2a", 0, 0, 0], ["O", "4i", 0.0281, 0, 0.6565], ["O", "4i", 0.2954, 0, 0.3754], ["O", "4i", 0.3249, 0, 0.0288], ["O", "4i", 0.3719, 0, 0.7165]], "relaxed_in": "r²SCAN", "starting_structure": "a calculated one from the Materials Project"}, "values": {"mean_linear_expansion_at_300_K_1e-6_per_K": 8.3, "expansion_by_axis_at_300_K_1e-6_per_K": {"a": 7.0, "b": 10.7, "c": 7.8}, "principal_expansions_at_300_K_1e-6_per_K": [5.0, 9.1, 10.7], "mean_linear_expansion_by_temperature_1e-6_per_K": {"100 K": 3.8, "200 K": 7.0, "300 K": 8.3, "400 K": 8.9, "500 K": 9.2, "700 K": 9.5, "1000 K": 9.7, "1300 K": 9.7}, "mean_linear_expansion_from_300_to_1000_K_1e-6_per_K": 9.3, "fully_quasi_harmonic_expansion_at_300_K_1e-6_per_K": 8.6, "mean_gruneisen_parameter_at_300_K": 1.45, "mean_frequency_by_third_of_the_modes_cm-1": {"lowest": 104, "middle": 268, "highest": 464}, "gruneisen_parameter_by_third_of_the_modes": {"lowest": 1.2, "middle": 1.8, "highest": 1.3}, "part_of_mean_expansion_by_third_of_the_modes_1e-6_per_K": {"lowest": 2.8, "middle": 3.5, "highest": 2.0}, "thermal_pressure_at_300_K_MPa_per_K": 3.5, "zero_point_swelling_percent_of_volume": 0.59, "volume_at_300_K_Å3_per_atom": 14.61, "density_at_300_K_g_per_cm3": 8.24, "static_bulk_modulus_GPa": 143, "bulk_modulus_at_0_K_GPa": 140, "bulk_modulus_at_300_K_GPa": 138, "heat_capacity_at_constant_pressure_at_300_K_J_per_K_mol_atoms": 21.2, "specific_heat_at_300_K_J_per_g_K": 0.292, "calculated_wavevectors": [{"at": "q = (1/2, 0, 0)", "percent_of_zone": 50.0, "modes_as_cm-1_and_gruneisen_parameter": [[31, 0.0], [38, 0.6], [56, 1.4], [68, 1.5], [72, -0.7], [73, 2.0], [85, 2.4], [88, 1.5], [95, 1.3], [98, 1.8], [109, 1.9], [110, 1.3], [115, 1.3], [141, 2.0], [161, 1.0], [171, 1.71], [182, 1.56], [209, 1.33], [216, 2.33], [236, 2.98], [240, 1.21], [257, 2.55], [267, 2.19], [274, 3.13], [277, 1.24], [286, 1.27], [292, 2.73], [336, 1.64], [360, 1.7], [366, 1.65], [382, 1.33], [392, 1.47], [401, 1.32], [403, 1.74], [410, 1.65], [413, 1.46], [420, 1.51], [446, 1.17], [462, 1.37], [510, 1.03], [527, 0.77], [559, 1.13], [573, 1.05], [586, 1.04], [588, 1.23]]}, {"at": "q = (0, 1/2, 0)", "percent_of_zone": 50.0, "modes_as_cm-1_and_gruneisen_parameter": [[49, -4.2], [70, 5.2], [84, -0.7], [94, 1.1], [97, 0.5], [100, 2.3], [103, 1.6], [120, 1.0], [122, 2.3], [134, 1.6], [134, 1.2], [146, 1.2], [170, 1.72], [183, 1.76], [185, 1.9], [191, 1.23], [199, 1.07], [205, 1.4], [214, 0.89], [228, 1.39], [232, 1.39], [263, 2.75], [276, 2.52], [289, 1.61], [290, 2.05], [303, 1.81], [320, 1.6], [331, 1.45], [358, 1.81], [360, 1.17], [368, 1.25], [370, 1.75], [377, 1.65], [392, 1.4], [401, 1.35], [416, 1.39], [444, 1.47], [447, 1.53], [456, 1.22], [485, 1.14], [517, 1.15], [528, 1.08], [532, 1.13], [555, 1.22], [570, 1.09]]}]}, "measured": ["The measured heat capacity is 21.02 J/(K·mol of atoms), at 298.15 K, from low-temperature heat-capacity measurements (assessed by Konings et al., Journal of Physical and Chemical Reference Data, 2014).", "A measured heat capacity also includes any share of the spins.", "Measured: bulk modulus 114 GPa (powder, sonic resonance).", "Measured: bulk modulus 147 GPa (powder, pressure-volume equation of state).", "Measured: density 8.298 g/cm³ (monoclinic).", "Measured: density 8220 kg/m³ (monoclinic).", "Measured: heat capacity 106.6 J/(mol K), or 21.32 J/(K·mol of atoms) (monoclinic, 298 K).", "Measured: heat capacity 106.7 J/(mol K) (monoclinic, 298 K).", "Measured: heat capacity 25.5 cal/(mol K) (monoclinic, 298 K).", "Measured: linear thermal expansion coefficient 10.5 10⁻⁶/K (monoclinic, mean).", "Measured: linear thermal expansion coefficient 13.9 10⁻⁶/K (along c, 293 to 1173 K, high-temperature X-ray diffraction).", "Measured on Gd2O3 (Ia-3): volume 15.80 Å³/atom (293 K, diffraction).", "Measured on Gd2O3 (Ia-3): volume 15.70 Å³/atom (diffraction)."], "ground_state": {"method": "r²SCAN", "program": "dft", "energy_above_hull_meV_per_atom": 21, "magnetic_order": "antiferromagnetic"}, "notes_on_the_results": {"notes": ["The wavevectors were chosen by the learned potential PET-OMat, which gives 10.5 × 10⁻⁶/K for the mean coefficient at 300 K, on a structure that the potential relaxed and DFT didn't. DFT's coefficient is far from that, so how much is missed by sampling so few wavevectors isn't known.", "The Grüneisen parameter of each group of modes may be off by 0.4 or more.", "Modes with a negative Grüneisen parameter cancel 5% of what the rest adds to the mean coefficient.", "In so low a symmetry the expansion's principal directions needn't be the cell's axes. That of the lowest coefficient lies at 45° to a, 90° to b and 56° to c, and that of the highest at 90° to a, 0° to b and 90° to c. At the rate that holds at 300 K, β changes by +0.23° for each 1000 K.", "In DFT the crystal has no imaginary mode at the wavevectors that were calculated for these numbers, near the volume that zero-point motion gives it. It is stable throughout the zone in the learned potential PET-OMat, on a structure that the potential relaxed and DFT didn't.", "A separate calculation of its harmonic spectrum, by frozen waves, found no imaginary mode at its own wavevectors.", "The remaining notes are on the crystal's structure and ground state.", "The crystal lies 21 meV per atom above another structure of this formula, a measured one (COD 4004084) in space group Ia-3."]}, "run_times": {"this_property": ["The learned potential PET-OMat, relaxation, and quasi-harmonic phonons in supercells (15-atom unit cell): 2.7 min on 4 vCPUs (AMD EPYC).", "r²SCAN single point, 276 runs (spin-polarised): from 12 s (30 atoms, 60 k-points) to 2.3 min (60 atoms, 16 k-points) on 16 vCPUs (AMD EPYC), summing to 5.2 h.", "Together these used 84 vCPU-hours."]}}